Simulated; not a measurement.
{"formula": "Y5Mo2O12", "space_group": "C2", "property": "barrier to an ion's migration", "of": {"ion": "Y", "charge": 3, "mechanism": "vacancy", "path": "the easiest"}, "method": {"name": "HSE06 in a supercell, on paths from nudged elastic bands in the learned potential PET-OMat", "program": "The DFT code, with UPET 0.3.1 and ASE 3.30 for the paths", "known_error": "In our tests on 21 barriers of charged defects in insulators, nearly all of them vacancies, HSE06 missed the measured one by 0.16 eV on average and was too low in 17, where r²SCAN missed by 0.13 eV; none of those had a charge of over 2, for which supercells err more; the highest of those barriers is about 2.7 eV; none of those tests was on a magnet."}, "notes": ["Those differ slightly, which adds to the error of any difference between the runs, and can by itself fail a check.", "The barrier is the least energy, above the lowest form of one isolated vacancy, at which the hops that were found join into an endless path. The energy to make the vacancy, its binding to other defects, and zero-point motion are left out.", "The potential's own figures and the size corrections come from structures that the learned potential PET-OMat relaxed and DFT didn't. The potential was trained on PBE, and has no notion of charge.", "Each energy has its own size correction, for the strain between the defect and its periodic copies, which the potential finds in a cell of 304 atoms. By a sum over point charges, the charge's interaction with its copies makes the barrier too high by about 1.7 eV divided by the static permittivity, which wasn't calculated.", "HSE06 samples the supercell's whole zone with one special k-point.", "An element's sites are numbered in the order in which the structure lists them.", "The search follows a limited number of forms and hops, and can miss a lower path.", "Fixed settings of the search for hops, unless a run says otherwise: BFGS relaxes the defect's forms to 0.015 eV/Å or for 150 steps, whichever comes first. Each hop is first relaxed halfway along, in up to 5 of the roomiest ways past the atoms in between. Only hops that may bear on a barrier, and a few more, get a band, by one of those ways. Another way gets one only if its middle lies below that band's top, so a lower way can be missed. A band starts with 5 to 9 images between its ends, and has springs of 1 eV/Å² and the improved tangent. FIRE moves it to 0.3 eV/Å or for 25 steps, and then, with its top image climbing and looser limits for the others, to 0.04 eV/Å or for 80 steps. A band that passes a resting place is split there. A top image that hasn't settled is then moved on its own, by BFGS. A hop is given up if its ends relax to other places, if over 0.12 eV/Å is left on its top image, or if an atom jumps over 2.2 Å between images. In a larger cell BFGS relaxes each form and saddle to 0.01 eV/Å or for 110 steps, with a saddle kept from moving along its unstable mode, or along its band if none is found. It counts as lost there if its fastest atom's distance to one of its 4 nearest neighbours changes by over 0.3 Å. Any band still running 120 minutes into the search is stopped, and so is any relaxation at 180 minutes.", "Fixed settings of the denser bands in PET-OMat: up to 12 hops that still have no saddle, and may decide the easiest path or the barrier that was asked for, get such bands from two starts, and keep the lower. Those have 7 to 35 images between their ends, whatever number the run has set, and springs of 5 eV/Å². FIRE moves them whole for up to 250 steps, and only then do their top images climb, by BFGS. They are given up 220 minutes into the search, and in this potential the search's other two limits on time are 180 minutes longer than usual.", "Fixed settings of DFT's correction of a hop: it takes up to 10 quasi-Newton steps, which start from the potential's force constants and move no atom over 0.2 Å. They end once the next is predicted to change the energy by under 0.02 eV, or 0.06 after the last that is allowed, and that change is added. A saddle whose first forces reach 0.15 eV/Å (rms) is also tested by a step off it, if any step is left. HSE06 takes its own such steps after the semilocal functional's, from that one's geometry and force constants wherever it has settled the cell.", "The remaining notes are on the crystal's structure and ground state.", "The gap in r²SCAN+U may be too narrow, but a U on Mo or W can also open a gap in a crystal that is really a metal.", "r²SCAN+U can choose the wrong magnetic order, or give one to a crystal that really has none.", "With a U, an order of the d orbitals can distort a crystal far more than it really does."], "caution": "Some of these results are doubtful; see the notes after them.", "values": {"barrier_eV": 2.73, "path_crosses_the_crystal": "along b", "hops_calculated_in_DFT": [{"between": "Y2 and Y1", "length_Å": 3.97, "saddle_above_the_lowest_form_eV": 2.6}, {"between": "Y2 and Y1", "length_Å": 4.01, "saddle_above_the_lowest_form_eV": 2.73}, {"between": "Y2 and Y2", "length_Å": 3.89, "saddle_above_the_lowest_form_eV": 3.21}, {"between": "Y2 and Y3", "length_Å": 3.7, "saddle_above_the_lowest_form_eV": 3.43}], "neighbours_of_the_moving_ion": {"at_the_limiting_saddle": "3 O at 2.01 to 2.28 Å", "nearest_other_atom_there": "O at 2.41 Å", "nearest_O_there_had_they_not_moved": "1.38 to 2.55 Å", "nearest_O_when_it_is_on_its_lattice_site": "6 at 2.22 to 2.34 Å"}, "size_correction_in_the_barrier_eV": -0.09, "by_the_learned_potential_alone": {"barrier_eV": 3.13, "energies_along_the_limiting_hop_without_size_correction_eV": [0.0, 0.51, 1.6, 2.12, 2.38, 2.37, 2.48, 3.22, 2.47, 1.63, 1.3], "limiting_hop_bows_by_Å": 1.2}}, "structure": {"cell": {"a": 12.268, "b": 5.753, "c": 7.484, "beta": 107.96}, "sites": [["Y", "2a", 0, 0, 0], ["Y", "4c", 0.1864, 0.5042, 0.3231], ["Y", "4c", 0.1949, 0.4998, 0.861], ["Mo", "2b", 0, 0.2381, 0.5], ["Mo", "2b", 0, 0.7938, 0.5], ["O", "4c", 0.0003, 0.0137, 0.2972], ["O", "4c", 0.0004, 0.5124, 0.6831], ["O", "4c", 0.1535, 0.7502, 0.0728], ["O", "4c", 0.1562, 0.2539, 0.0774], ["O", "4c", 0.1589, 0.7503, 0.5816], ["O", "4c", 0.1684, 0.2654, 0.5835]], "relaxed_in": "r²SCAN+U (U = 2.7 eV on Mo)", "starting_structure": "a measured one from the Crystallography Open Database"}, "ground_state": {"method": "r²SCAN+U", "program": "dft", "energy_above_hull_meV_per_atom": 0, "magnetic_order": "ferromagnetic"}, "notes_on_the_results": {"notes": ["The supercell has 76 atoms and repeats every 9.4 Å, with the crystal's lattice held. The vacancy is made by removing Y³⁺, against a uniform background charge, so no polaron goes with it. A real vacancy may take a lower charge than that. The lattice is r²SCAN+U's, and HSE06's own could give another barrier. The potential has no notion of charge, so its own energies may be those of another charge.", "As the potential relaxes it, without DFT, the vacancy is lowest at Y2. It is 0.71 eV higher at Y3 and 1.29 eV higher at Y1.", "For comparison, r²SCAN+U by the DFT code puts the limiting saddle 2.99 eV above the same form of the vacancy, with the same correction for the cell's size, where HSE06 has 2.73.", "The supercell's net moment is 4.0 μB with the vacancy at rest, and 4.0 at the saddle. Each was started from one pattern of spins, and other states of the spins or orbitals, which weren't searched, could shift the barrier.", "On the vacancy as r²SCAN+U had relaxed it, HSE06 found forces of 0.49 eV/Å (rms), and took 2 steps, which moved atoms by up to 0.06 Å. On the saddle as r²SCAN+U had relaxed it, HSE06 found forces of 0.47 eV/Å (rms), and took 3 steps, which moved atoms by up to 0.08 Å.", "Of 15 candidate hops, the potential has a finished band for 14. The search dropped 1 of the 15 beforehand, for lying over about 5 eV halfway or for sliding to another resting place. With no correction for the cell's size, it has the limiting hop's top at 3.22 eV. The lowest hops that this calculation left to the potential are one from Y2 to Y3, of 3.49 Å along c, with its top at 2.14 eV; one from Y2 to Y2, of 5.54 Å in the ac plane, at 2.63 eV; one from Y2 to Y3, of 3.66 Å, at 3.21 eV.", "HSE06's barrier was sought only for the easiest path. In the semilocal functional, the easiest path takes 2.99 eV, and joining hops into one network in all three directions takes 3.42 eV, by a calculation that rests partly on structures which only the potential relaxed.", "The potential's own barrier is rough, as any over 3 eV is, since a potential learns few cells that are so squeezed. To the potential this lattice is squeezed, with a mean pressure of 3.6 GPa, which can shift its own values. PET-OMat learned the oxides and fluorides of Mo with a Hubbard U. PET-OMat takes no spins as input, and learned mostly from parallel ones.", "In the supercell the potential has 3.22 eV for the saddle that limits its own easiest path, and on the same structures, with no atom moved, a second potential, MACE-MPA-0, has 2.97 eV.", "The remaining notes are on the crystal's structure and ground state.", "The crystal's relaxation began in space group C2/m with 19 atoms in the primitive cell, and didn't keep that symmetry."]}, "run_times": {"this_property": ["HSE06 single point, 24 runs (spin-polarised): from 2.0 min (19 atoms, 16 k-points) to 20 min (75 atoms, 1 k-point, charged cell) on 16 vCPUs (AMD EPYC), summing to 4.2 h.", "r²SCAN+U single point, 34 runs (spin-polarised): from 16 s (19 atoms, 16 k-points) to 3.8 min (75 atoms, 1 k-point, charged cell) on 4 vCPUs (AMD EPYC), summing to 51 min.", "The learned potential PET-OMat, relaxations and nudged elastic bands for a vacancy's hops, then single points of the smaller cell in MACE-MPA-0 (75 atoms, at least 14 paths, minima and saddles relaxed again with 303 atoms): 34 min on 16 vCPUs (AMD EPYC).", "The learned potential PET-OMat, finite-difference Hessian to precondition DFT's steps, 5 runs (75 atoms): 32 to 56 s each on 4 vCPUs, summing to 3.6 min.", "r²SCAN+U single point, 2 runs (75 atoms, 1 k-point, spin-polarised, charged cell): 5.3 to 7.9 min each on 4 vCPUs (AMD EPYC).", "r²SCAN+U single point, 3 runs (75 atoms, 1 k-point, spin-polarised, charged cell): 3.0 to 4.5 min each on 16 vCPUs (AMD EPYC), summing to 11 min.", "r²SCAN+U single point, with its SCF unconverged, 2 runs (75 atoms, 1 k-point, spin-polarised, charged cell): 12 to 13 min each on 4 vCPUs (AMD EPYC).", "HSE06 single point, with its SCF unconverged (75 atoms, 1 k-point, spin-polarised, charged cell): 6.4 min on 16 vCPUs (AMD EPYC).", "HSE06 single point, 6 runs (75 atoms, 1 k-point, spin-polarised, charged cell): 1.9 to 2.5 min each on 16 vCPUs (AMD EPYC), summing to 13 min.", "Together these used 91 vCPU-hours."]}}